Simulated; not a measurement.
{"formula": "Ba2ZnGe2O7", "space_group": "P-42_1m", "property": "Seebeck coefficient against doping and temperature", "of": {"carriers": "holes"}, "method": {"name": "Boltzmann equation at a constant relaxation time, on r²SCAN's bands with spin–orbit coupling", "program": "The DFT code and BoltzTraP2 26.3.1", "known_error": "In our only tests with gaps over 1 eV in r²SCAN, on three oxides and TiCoSb, whose gaps reach 2.2 eV, it fell short of all 14 measured coefficients, typically by a third. Our checks add no k-points between the lines that a note describes, so a value can occasionally be off by several times what they show, above all where many bands cross near an edge, as in a supercell."}, "notes": ["Each mass is that of one parabolic band with as many holes and the same conductivity or Seebeck coefficient.", "The values without an axis are for grains of all orientations side by side.", "While one sign of carrier conducts, the coefficient depends on how the relaxation time changes with energy, and not on its length. The second set of values has scattering in proportion to the density of states, which in doped crystals missed measurements by more, nearly always falling short, and sometimes had the wrong sign.", "Doping only moves the Fermi level in the static crystal's bands, which is crude at 10²¹ per cm³. Phonon drag and polarons are left out, and whether the crystal can be so doped or so heated isn't calculated.", "The remaining notes are on the crystal's structure and ground state.", "The gap in r²SCAN is typically 20 to 30% too narrow, by our tests."], "caution": "Some of these results are doubtful; see the notes after them.", "values": {"net_doping_per_cm3": [1e+18, 1e+19, 1e+20, 1e+21], "seebeck_coefficient_microvolt_per_K": {"300 K": [655, 457, 264, 104], "600 K": [762, 564, 367, 183], "900 K": [815, 617, 419, 226]}, "seebeck_coefficient_with_scattering_by_density_of_states_microvolt_per_K": {"300 K": [592, 394, 200, null], "600 K": [694, 495, 298, 116], "900 K": [755, 557, 359, 169]}, "seebeck_coefficient_by_axis_microvolt_per_K": {"a": {"300 K": [673, 475, 282, null], "600 K": [null, null, null, null], "900 K": [null, null, null, null]}, "c": {"300 K": [631, 433, 238, 62], "600 K": [721, 522, 325, 138], "900 K": [781, 582, 385, 194]}}, "conductivity_over_relaxation_time_1e18_per_ohm_m_s": {"300 K": [0.0065, 0.065, 0.62, 4.5], "600 K": [0.0038, 0.038, 0.37, 3.2], "900 K": [0.0027, 0.027, 0.27, 2.4]}, "conductivity_over_relaxation_time_by_axis_1e18_per_ohm_m_s": {"a": {"300 K": [0.0055, 0.055, 0.54, null], "600 K": [null, null, null, null], "900 K": [null, null, null, null]}, "c": {"300 K": [0.0084, 0.083, 0.79, 4.6], "600 K": [0.0037, 0.037, 0.36, 2.6], "900 K": [0.0022, 0.022, 0.21, 1.8]}}, "fermi_level_below_the_valence_band_top_eV": {"300 K": [-0.14, -0.08, -0.01, 0.07], "600 K": [-0.34, -0.23, -0.1, 0.03], "900 K": [-0.58, -0.4, -0.22, -0.03]}, "conductivity_mass_in_electron_masses": {"300 K": [4.3, 4.4, 4.5, 6.2], "600 K": [7.4, 7.4, 7.6, 8.9], "900 K": [10, 10, 11, 12]}, "seebeck_mass_in_electron_masses": {"300 K": [3.5, 3.5, 3.5, 3.8], "600 K": [4.0, 4.0, 4.0, 4.1], "900 K": [4.0, 4.0, 4.0, 4.0]}, "highest_power_factor_over_relaxation_time_1e10_W_per_m_K2_s": {"300 K": 5.6, "600 K": 11, "900 K": 12}, "doping_at_that_power_factor_per_cm3": {"300 K": 4e+20, "600 K": 1e+21, "900 K": 1e+21}, "seebeck_coefficient_at_that_power_factor_microvolt_per_K": {"300 K": 159, "600 K": 183, "900 K": 226}, "gap_of_these_bands_eV": 3.78}, "structure": {"cell": {"a": 8.364, "c": 5.574}, "sites": [["Ba", "4e", 0.1652, 0.6652, 0.4924], ["Zn", "2a", 0, 0, 0], ["Ge", "4e", 0.3587, 0.8587, 0.0387], ["O", "2c", 0, 0.5, 0.8421], ["O", "4e", 0.3614, 0.8614, 0.7295], ["O", "8f", 0.0798, 0.183, 0.8134]], "relaxed_in": "r²SCAN", "starting_structure": "a calculated one from the Materials Project"}, "ground_state": {"method": "r²SCAN", "program": "dft", "energy_above_hull_meV_per_atom": 0, "magnetic_order": "none"}, "notes_on_the_results": {"notes": ["The bands have a gap of 3.78 eV, against a gap of 3.78 eV without spin–orbit coupling.", "Within 0.3 eV of their top, the valence bands have maxima at Z (one valley), at X (2 valleys, 0.14 eV lower), at Γ (one valley, in one spin–orbit branch, 0.19 eV lower), at a point near k = (0, 0, 0.12) (2 valleys, 0.22 eV lower) and further off at other points. Here k is in the reciprocal axes of the conventional cell. Valleys with a barrier of under 15 meV between them count as one. Where the coupling parts the spins, a valley that is named for a point may lie beside it. Where two bands cross, the interpolation can make the crossing look like a valley.", "The sums count the calculated bands' states within 1.2 eV of the band edges, with BoltzTraP2's limit on the Fermi function's argument (fd._FD_XMAX) set to 60. For the second set, our script finds the mean squared velocity at each energy in bins of 0.005 meV, on up to eight randomly shifted k-meshes.", "BoltzTraP2 interpolated the bands from 229 k-points that symmetry leaves distinct, and misses further points near the edges by about 1 meV. The crystal's lattice planes lie up to 8.4 Å apart, so each k-point near a band edge was put on a line of 20 across the zone, at right angles to those planes. As a check, the sums were repeated with lines of half as many, with other random shifts. That changes the given tables of Seebeck coefficients and conductivities by 5% or less, with a coefficient's size taken as at least 86 μV/K and at most 500. Any that it changes by over 5%, or doesn't give, is null, as is an axis's coefficient wherever its conductivity is. So is any mass or power factor that rests on one, or itself changes by over 10%, or whose best doping isn't settled.", "The highest power factor is sought among the dopings of 10¹⁷ to 10²¹ per cm³ that give the coefficient the carriers' own sign, and leave the Fermi level within 0.5 eV of the gap. At 600 and 900 K it is still rising at one of those limits."]}, "run_times": {"this_property": ["r²SCAN+SOC single point with band energies, 3 runs (24 atoms, 24 k-points): from 22 s (bands at 5 k-points) to 63 s (bands at 57 k-points) on 16 vCPUs (AMD EPYC), summing to 2.0 min.", "r²SCAN+SOC single point with band energies (24 atoms, 24 k-points, bands at 189 k-points): 8.3 min on 16 vCPUs (Intel Xeon).", "BoltzTraP2, band interpolation and Boltzmann transport, 2 runs (24 atoms, 38 bands): 30 s (125 irreducible k-points) and 34 s (229 irreducible k-points) on 4 vCPUs (AMD EPYC).", "BoltzTraP2, band interpolation and search for valleys (24 atoms, 38 bands, 46 irreducible k-points): 2 s on 4 vCPUs (Intel Xeon).", "Together these used 2.8 vCPU-hours."]}}